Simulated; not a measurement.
{"formula": "K2LaBiS4", "space_group": "P2/m", "property": "refractive index and optical absorption", "method": {"name": "r²SCAN with spin–orbit coupling, by independent particles, with the shift that would give HSE06's gap without the coupling, and without excitons, local fields or phonons", "program": "dft", "known_error": "In our tests it missed 15 measured gaps of compounds of Tl, Pb or Bi by 0.4 eV on average, mostly too low, and eight refractive indices were 4% too high."}, "notes": ["Each transition is smeared by 0.1 eV, which limits how well an onset is placed.", "r²SCAN misplaces the f levels of La, so the transitions from or to them are unreliable.", "The remaining notes are on the crystal's structure and ground state.", "Without spin–orbit coupling, the gap in r²SCAN+rVV10 of a compound of Pb, Bi or Po can be far wider than the real one, as it is in PbTe and Bi₂Te₃.", "With spin–orbit coupling a gap in r²SCAN+rVV10 is usually too narrow, so it needn't be nearer the real one than the gap without."], "structure": {"cell": {"a": 7.253, "b": 4.194, "c": 7.68, "beta": 108.34}, "sites": [["K", "1a", 0, 0, 0], ["K", "1e", 0.5, 0.5, 0], ["La", "1f", 0, 0.5, 0.5], ["Bi", "1g", 0.5, 0, 0.5], ["S", "2m", 0.2419, 0, 0.7133], ["S", "2n", 0.2661, 0.5, 0.2868]], "relaxed_in": "r²SCAN+rVV10", "starting_structure": "a calculated one from the Alexandria database"}, "values": {"refractive_index_at_long_wavelengths": 2.48, "electronic_permittivity": 6.15, "refractive_index_at_589_nm": 2.76, "refractive_index_at_589_nm_by_polarisation": {"nearly perpendicular to the ab plane": 2.54, "at 4° from a": 2.83, "along b": 2.9}, "birefringence_at_long_wavelengths": 0.227, "birefringence_at_589_nm": 0.357, "abbe_number": null, "onset_of_direct_absorption_at_1_per_μm_eV": 2.46, "onset_above_band_gap_eV": 0.15, "onset_of_direct_absorption_at_10_per_μm_eV": 2.86, "direct_absorption_at_589_nm_per_μm": 0, "efficiency_of_an_ideal_solar_cell_0.5_μm_thick_by_direct_absorption_percent": 12.4}, "ground_state": {"method": "r²SCAN+rVV10", "program": "dft", "energy_above_hull_meV_per_atom": 0, "magnetic_order": "none"}, "notes_on_the_results": {"notes": ["Every transition is moved up by 0.35 eV, which without the coupling would make the least direct gap 2.92 eV, as in HSE06. The coupling narrows r²SCAN's least direct gap by 0.51 eV, to 2.06 eV, which the shift makes 2.41 eV. It narrows r²SCAN's band gap by 0.45 eV, and the same change turns the 2.77 eV in HSE06 into 2.32 eV.", "Some polarisation reaches 1 per μm at 2.41 eV, and at 2.58 eV all of them do, a spread of 0.17 eV. The first polarisation lies nearly perpendicular to the bc plane and the last along c, 88° apart.", "Up to 9 eV, the mean ε₂, smoothed by 0.1 eV, has peaks of 7.3 at 3.4 eV, 7.3 at 4.2 eV, 9.1 at 5.2 eV and 5.7 at 7.4 eV.", "The mean index rises by 0.3658 from 656 to 486 nm, for an Abbe number of 4.8, which doesn't count, since the crystal absorbs at or near those wavelengths.", "Sunlight (AM1.5G) offers 8.7 mA/cm² above the band gap of 2.32 eV, of which a film 500 nm thick on a mirror, with no reflection at its front, absorbs 6.7 by direct transitions. With only the radiative loss of a perfect absorber with that gap, a film's efficiency would be 12.4%.", "Without the coupling, by the same functional and shift, absorption would reach 1 per μm at 3.05 eV, which is 0.28 eV above its band gap of 2.77 eV; the spread between polarisations would be 0.46 eV; the index at 589 nm would be 2.61; the Abbe number would be 9.7; a film's efficiency would be 4.0%."]}, "run_times": {"this_property": ["r²SCAN single point, 2 runs (8 atoms): 8 s (168 k-points) and 9 s (48 k-points) on 4 vCPUs.", "r²SCAN single point with band energies, 2 runs (8 atoms, 48 k-points): 23 s (bands at 113 k-points) and 25 s (bands at 54 k-points) on 4 vCPUs (Intel Xeon).", "HSE06 single point with band energies (8 atoms, 48 k-points, bands at 5 k-points): 15 s on 16 vCPUs (Intel Xeon).", "r²SCAN+SOC single point with band energies (8 atoms, 48 k-points, with a search for the band edges over many further k-points): 18 s on 16 vCPUs (AMD EPYC).", "r²SCAN+SOC single point with independent-particle optics (8 atoms, 80 k-points, 2,160-point k-mesh for the optics, 172 bands): 3.7 min on 16 vCPUs (AMD EPYC).", "r²SCAN single point with independent-particle optics (8 atoms, 80 k-points, 2,160-point k-mesh for the optics, 86 bands): 28 s on 16 vCPUs (AMD EPYC).", "r²SCAN single point with independent-particle optics (8 atoms, 80 k-points, 86 bands, k·p interpolation between the k-points): 55 s on 4 vCPUs (Intel Xeon).", "Together these used 84 vCPU-minutes."]}}